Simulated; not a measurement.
{"material": "amorphous Al₀.₉Zr₀.₁O₁.₁₃N₀.₂₈ on GaN", "family": "amorphous insulators on GaN and silicon carbide", "design": {"channel": "GaN", "host": "Al", "guest": "Zr", "share": 0.1, "nitrogen": 0.2}, "what": "one periodic stack of amorphous Al₀.₉Zr₀.₁O₁.₁₃N₀.₂₈ and GaN(0001), with two interfaces", "formula": "Al49Ga120Zr5H18N137O67", "method": "Quenched from the melt with the learned potential PET-MAD, and partly relaxed in r²SCAN with the channel's inner planes held. The barriers use this stack's line-up, HSE06 edges for the channel, and dielectric-dependent PBE0 edges for the vibrating glass. The channel is two mirrored halves, whose backs are capped with hydrogen and face each other across a gap.", "check_against_measurements": {"summary": "Barriers for holes were compared with 18 photoemission values from three groups, mostly of simple oxides on GaN. A change of insulator within one group's values was 0.63 eV off, against 1.03 eV for predicting no change, but among the metal oxides alone it was hardly better than predicting no change. Barriers for electrons failed the same check (1.6 eV off, no better than no change), and oxynitrides, the interface's own dipole and the other properties are unchecked.", "properties": {"barrier for holes": {"bar": "missed, with an error in a change of 0.63 eV, where 0.5 was allowed and predicting no change gives 1.03", "least_change_taken_as_resolved": "0.65 eV"}}, "failed": {"barrier for electrons": "an error in a change of 1.63 eV, against a bar of 0.50 and 1.60 for predicting no change"}}, "known_limit": "Against 12 measured cases on GaN and SiC, ten of this method's conduction edges were within about 0.8 eV, as often high as low. MgO's was about 3 eV too low, and that of an oxide of Al and Ti 1.5 eV too high. So a change in the barrier for electrons between insulators was no better than predicting none.", "caveats": ["By our own rule, a cell is partly crystallised if its cations' strongest Bragg peak is over half a perfect crystal's. Glassy ones have 0.15 to 0.4 of it, and some lie between.", "The hybrid's gaps of these glasses can miss those of real films by about 2 eV either way. Silica's is 9.9 eV against a measured 8.9 (Afanas'ev and Stesmans, 2000), and MgO's barriers on GaN are 2.3 eV for holes and 0.1 for electrons, against a measured 1.2 and 2.8 (Supardan and colleagues, 2019)."], "against_photoemission": "This very pair wasn't compared. In the check's Al₂O₃ on GaN, the insulator's conduction edge over the channel's valence edge is 0.13 eV above the median of 3 series of measurements (whose values span 0.8 eV), and the barrier for holes is within 0.1 eV of the median of 2 series of measurements (whose values span 0.8 eV). Nitrogen moves the valence edge, and this design may miss by another amount.", "quench_ps": 13.8, "partly_crystallised": false, "strongest_bragg_peak_of_the_cations": 0.264, "barriers_ev": {"electrons": 2.003, "holes": 0.686}, "r2scan_gap_at_one_k_point_ev": 1.563, "largest_force_left_ev_angstrom": 0.096, "structure_from_learned_potential": {"lattice_angstrom": [[9.567, 5.524, 0.0], [-9.567, 5.524, 0.0], [0.0, 0.0, 46.362]], "sites_fractional": [["Ga", 0.0005, 0.4986, 0.603], ["Ga", 0.1588, 0.8236, 0.6071], ["Ga", 0.0051, 0.0038, 0.6066], ["Ga", 0.1648, 0.335, 0.6045], ["Ga", 0.3289, 0.668, 0.6051], ["Ga", 0.3377, 0.1698, 0.6061], ["Ga", 0.5014, 0.4964, 0.6064], ["Ga", 0.6582, 0.8292, 0.6072], ["Ga", 0.5055, 0.0032, 0.6045], ["Ga", 0.6634, 0.3303, 0.6048], ["Ga", 0.8285, 0.6657, 0.5998], ["Ga", 0.8361, 0.167, 0.6046], ["N", 0.1626, 0.6657, 0.5897], ["N", 0.3298, 0.9961, 0.5944], ["N", 0.1692, 0.168, 0.5917], ["N", 0.3347, 0.5015, 0.5925], ["N", 0.4993, 0.8337, 0.5907], ["N", 0.4998, 0.3304, 0.5901], ["N", 0.6646, 0.6697, 0.591], ["N", 0.8319, 0.9949, 0.594], ["N", 0.6702, 0.1685, 0.5904], ["N", 0.8309, 0.4989, 0.5921], ["N", 0.9976, 0.8344, 0.5917], ["N", 0.9993, 0.332, 0.5897], ["Ga", 0.1669, 0.6672, 0.5486], ["Ga", 0.3328, 0.9995, 0.5503], ["Ga", 0.1675, 0.1671, 0.5494], ["Ga", 0.3337, 0.5004, 0.5498], ["Ga", 0.5, 0.8332, 0.5491], ["Ga", 0.4997, 0.3329, 0.5489], ["Ga", 0.6649, 0.6673, 0.5486], ["Ga", 0.8329, 0.9986, 0.5501], ["Ga", 0.6672, 0.1668, 0.5488], ["Ga", 0.8328, 0.4985, 0.5486], ["Ga", 0.0013, 0.8349, 0.5489], ["Ga", 0.0002, 0.3328, 0.5484], ["N", 0.0, 0.5, 0.5354], ["N", 0.1667, 0.8333, 0.5354], ["N", 0.0, 0.0, 0.5354], ["N", 0.1667, 0.3333, 0.5354], ["N", 0.3333, 0.6667, 0.5354], ["N", 0.3333, 0.1667, 0.5354], ["N", 0.5, 0.5, 0.5354], ["N", 0.6667, 0.8333, 0.5354], ["N", 0.5, 0.0, 0.5354], ["N", 0.6667, 0.3333, 0.5354], ["N", 0.8333, 0.6667, 0.5354], ["N", 0.8333, 0.1667, 0.5354], ["Ga", 0.0, 0.5, 0.4931], ["Ga", 0.1667, 0.8333, 0.4931], ["Ga", 0.0, 0.0, 0.4931], ["Ga", 0.1667, 0.3333, 0.4931], ["Ga", 0.3333, 0.6667, 0.4931], ["Ga", 0.3333, 0.1667, 0.4931], ["Ga", 0.5, 0.5, 0.4931], ["Ga", 0.6667, 0.8333, 0.4931], ["Ga", 0.5, 0.0, 0.4931], ["Ga", 0.6667, 0.3333, 0.4931], ["Ga", 0.8333, 0.6667, 0.4931], ["Ga", 0.8333, 0.1667, 0.4931], ["N", 0.1667, 0.6667, 0.4793], ["N", 0.3333, 1.0, 0.4793], ["N", 0.1667, 0.1667, 0.4793], ["N", 0.3333, 0.5, 0.4793], ["N", 0.5, 0.8333, 0.4793], ["N", 0.5, 0.3333, 0.4793], ["N", 0.6667, 0.6667, 0.4793], ["N", 0.8333, 1.0, 0.4793], ["N", 0.6667, 0.1667, 0.4793], ["N", 0.8333, 0.5, 0.4793], ["N", 0.0, 0.8333, 0.4793], ["N", 1.0, 0.3333, 0.4793], ["Ga", 0.1667, 0.6667, 0.4371], ["Ga", 0.3333, 1.0, 0.4371], ["Ga", 0.1667, 0.1667, 0.4371], ["Ga", 0.3333, 0.5, 0.4371], ["Ga", 0.5, 0.8333, 0.4371], ["Ga", 0.5, 0.3333, 0.4371], ["Ga", 0.6667, 0.6667, 0.4371], ["Ga", 0.8333, 1.0, 0.4371], ["Ga", 0.6667, 0.1667, 0.4371], ["Ga", 0.8333, 0.5, 0.4371], ["Ga", 0.0, 0.8333, 0.4371], ["Ga", 1.0, 0.3333, 0.4371], ["N", 0.0, 0.5, 0.4233], ["N", 0.1667, 0.8333, 0.4233], ["N", 0.0, 0.0, 0.4233], ["N", 0.1667, 0.3333, 0.4233], ["N", 0.3333, 0.6667, 0.4233], ["N", 0.3333, 0.1667, 0.4233], ["N", 0.5, 0.5, 0.4233], ["N", 0.6667, 0.8333, 0.4233], ["N", 0.5, 0.0, 0.4233], ["N", 0.6667, 0.3333, 0.4233], ["N", 0.8333, 0.6667, 0.4233], ["N", 0.8333, 0.1667, 0.4233], ["Ga", 0.0, 0.5, 0.3811], ["Ga", 0.1667, 0.8333, 0.3811], ["Ga", 0.0, 0.0, 0.3811], ["Ga", 0.1667, 0.3333, 0.3811], ["Ga", 0.3333, 0.6667, 0.3811], ["Ga", 0.3333, 0.1667, 0.3811], ["Ga", 0.5, 0.5, 0.3811], ["Ga", 0.6667, 0.8333, 0.3811], ["Ga", 0.5, 0.0, 0.3811], ["Ga", 0.6667, 0.3333, 0.3811], ["Ga", 0.8333, 0.6667, 0.3811], ["Ga", 0.8333, 0.1667, 0.3811], ["N", 0.1667, 0.6667, 0.3673], ["N", 0.3333, 1.0, 0.3673], ["N", 0.1667, 0.1667, 0.3673], ["N", 0.3333, 0.5, 0.3673], ["N", 0.5, 0.8333, 0.3673], ["N", 0.5, 0.3333, 0.3673], ["N", 0.6667, 0.6667, 0.3673], ["N", 0.8333, 1.0, 0.3673], ["N", 0.6667, 0.1667, 0.3673], ["N", 0.8333, 0.5, 0.3673], ["N", 0.0, 0.8333, 0.3673], ["N", 1.0, 0.3333, 0.3673], ["H", 0.3333, 1.0, 0.3453], ["H", 0.1667, 0.1667, 0.3453], ["H", 0.3333, 0.5, 0.3453], ["H", 0.5, 0.8333, 0.3453], ["H", 0.6667, 0.6667, 0.3453], ["H", 0.6667, 0.1667, 0.3453], ["H", 0.8333, 0.5, 0.3453], ["H", 0.0, 0.8333, 0.3453], ["H", 1.0, 0.3333, 0.3453], ["Ga", 0.0111, 0.5102, 0.0043], ["Ga", 0.1707, 0.8396, 0.0022], ["Ga", 0.0004, 0.0045, 0.0028], ["Ga", 0.1681, 0.3389, 0.9991], ["Ga", 0.3415, 0.6707, 0.9997], ["Ga", 0.3422, 0.1715, 0.9971], ["Ga", 0.4964, 0.5018, 0.0005], ["Ga", 0.6681, 0.8325, 0.9955], ["Ga", 0.5008, 0.002, 0.9987], ["Ga", 0.6693, 0.334, 0.002], ["Ga", 0.8281, 0.6678, 0.0023], ["Ga", 0.8356, 0.1695, 0.997], ["N", 0.1784, 0.6772, 0.0155], ["N", 0.339, 0.0068, 0.0139], ["N", 0.1736, 0.1719, 0.0122], ["N", 0.3325, 0.5012, 0.0147], ["N", 0.5076, 0.8394, 0.0125], ["N", 0.5022, 0.3377, 0.0139], ["N", 0.6623, 0.669, 0.0138], ["N", 0.8306, 0.0007, 0.0132], ["N", 0.6683, 0.1655, 0.0136], ["N", 0.8375, 0.5043, 0.015], ["N", 0.9991, 0.834, 0.0142], ["N", 1.0, 0.3348, 0.0135], ["Ga", 0.1694, 0.6686, 0.057], ["Ga", 0.3355, 0.0021, 0.0559], ["Ga", 0.1691, 0.1684, 0.0553], ["Ga", 0.333, 0.5002, 0.0562], ["Ga", 0.5018, 0.8346, 0.055], ["Ga", 0.4997, 0.3337, 0.0559], ["Ga", 0.6652, 0.6676, 0.0559], ["Ga", 0.8312, 0.9996, 0.0553], ["Ga", 0.6671, 0.1656, 0.0556], ["Ga", 0.8334, 0.5002, 0.0568], ["Ga", 0.9999, 0.8332, 0.0566], ["Ga", 0.9994, 0.3319, 0.0559], ["N", 0.0, 0.5, 0.0698], ["N", 0.1667, 0.8333, 0.0698], ["N", 0.0, 0.0, 0.0698], ["N", 0.1667, 0.3333, 0.0698], ["N", 0.3333, 0.6667, 0.0698], ["N", 0.3333, 0.1667, 0.0698], ["N", 0.5, 0.5, 0.0698], ["N", 0.6667, 0.8333, 0.0698], ["N", 0.5, 0.0, 0.0698], ["N", 0.6667, 0.3333, 0.0698], ["N", 0.8333, 0.6667, 0.0698], ["N", 0.8333, 0.1667, 0.0698], ["Ga", 0.0, 0.5, 0.112], ["Ga", 0.1667, 0.8333, 0.112], ["Ga", 0.0, 0.0, 0.112], ["Ga", 0.1667, 0.3333, 0.112], ["Ga", 0.3333, 0.6667, 0.112], ["Ga", 0.3333, 0.1667, 0.112], ["Ga", 0.5, 0.5, 0.112], ["Ga", 0.6667, 0.8333, 0.112], ["Ga", 0.5, 0.0, 0.112], ["Ga", 0.6667, 0.3333, 0.112], ["Ga", 0.8333, 0.6667, 0.112], ["Ga", 0.8333, 0.1667, 0.112], ["N", 0.1667, 0.6667, 0.1258], ["N", 0.3333, 1.0, 0.1258], ["N", 0.1667, 0.1667, 0.1258], ["N", 0.3333, 0.5, 0.1258], ["N", 0.5, 0.8333, 0.1258], ["N", 0.5, 0.3333, 0.1258], ["N", 0.6667, 0.6667, 0.1258], ["N", 0.8333, 1.0, 0.1258], ["N", 0.6667, 0.1667, 0.1258], ["N", 0.8333, 0.5, 0.1258], ["N", 0.0, 0.8333, 0.1258], ["N", 1.0, 0.3333, 0.1258], ["Ga", 0.1667, 0.6667, 0.1681], ["Ga", 0.3333, 1.0, 0.1681], ["Ga", 0.1667, 0.1667, 0.1681], ["Ga", 0.3333, 0.5, 0.1681], ["Ga", 0.5, 0.8333, 0.1681], ["Ga", 0.5, 0.3333, 0.1681], ["Ga", 0.6667, 0.6667, 0.1681], ["Ga", 0.8333, 1.0, 0.1681], ["Ga", 0.6667, 0.1667, 0.1681], ["Ga", 0.8333, 0.5, 0.1681], ["Ga", 0.0, 0.8333, 0.1681], ["Ga", 1.0, 0.3333, 0.1681], ["N", 0.0, 0.5, 0.1819], ["N", 0.1667, 0.8333, 0.1819], ["N", 0.0, 0.0, 0.1819], ["N", 0.1667, 0.3333, 0.1819], ["N", 0.3333, 0.6667, 0.1819], ["N", 0.3333, 0.1667, 0.1819], ["N", 0.5, 0.5, 0.1819], ["N", 0.6667, 0.8333, 0.1819], ["N", 0.5, 0.0, 0.1819], ["N", 0.6667, 0.3333, 0.1819], ["N", 0.8333, 0.6667, 0.1819], ["N", 0.8333, 0.1667, 0.1819], ["Ga", 0.0, 0.5, 0.2241], ["Ga", 0.1667, 0.8333, 0.2241], ["Ga", 0.0, 0.0, 0.2241], ["Ga", 0.1667, 0.3333, 0.2241], ["Ga", 0.3333, 0.6667, 0.2241], ["Ga", 0.3333, 0.1667, 0.2241], ["Ga", 0.5, 0.5, 0.2241], ["Ga", 0.6667, 0.8333, 0.2241], ["Ga", 0.5, 0.0, 0.2241], ["Ga", 0.6667, 0.3333, 0.2241], ["Ga", 0.8333, 0.6667, 0.2241], ["Ga", 0.8333, 0.1667, 0.2241], ["N", 0.1667, 0.6667, 0.2379], ["N", 0.3333, 1.0, 0.2379], ["N", 0.1667, 0.1667, 0.2379], ["N", 0.3333, 0.5, 0.2379], ["N", 0.5, 0.8333, 0.2379], ["N", 0.5, 0.3333, 0.2379], ["N", 0.6667, 0.6667, 0.2379], ["N", 0.8333, 1.0, 0.2379], ["N", 0.6667, 0.1667, 0.2379], ["N", 0.8333, 0.5, 0.2379], ["N", 0.0, 0.8333, 0.2379], ["N", 1.0, 0.3333, 0.2379], ["H", 0.3333, 1.0, 0.2599], ["H", 0.1667, 0.1667, 0.2599], ["H", 0.3333, 0.5, 0.2599], ["H", 0.5, 0.8333, 0.2599], ["H", 0.6667, 0.6667, 0.2599], ["H", 0.6667, 0.1667, 0.2599], ["H", 0.8333, 0.5, 0.2599], ["H", 0.0, 0.8333, 0.2599], ["H", 1.0, 0.3333, 0.2599], ["N", 0.3497, 0.6669, 0.9595], ["Zr", 0.0767, 0.2816, 0.9204], ["Al", 0.1061, 0.4954, 0.7337], ["Al", 0.2749, 0.4273, 0.7042], ["O", 0.726, 0.0899, 0.8657], ["Al", 0.3006, 0.8599, 0.7198], ["Al", 0.5911, 0.3883, 0.7799], ["O", 0.8196, 0.4234, 0.8706], ["O", 0.1492, 0.1555, 0.7568], ["Al", 0.3336, 0.5071, 0.7766], ["Al", 0.6874, 0.5804, 0.8285], ["Al", 0.0344, 0.7303, 0.8541], ["O", 0.3973, 0.0391, 0.8962], ["Al", 0.1917, 0.1951, 0.6596], ["N", 0.6847, 0.3405, 0.9614], ["Al", 0.6709, 0.1743, 0.9457], ["Al", 0.452, 0.1981, 0.83], ["O", 0.558, 0.0131, 0.6435], ["O", 0.0256, 0.571, 0.9658], ["O", 0.3913, 0.1871, 0.9575], ["O", 0.2666, 0.7938, 0.9203], ["O", 0.6045, 0.3873, 0.6995], ["O", 0.567, 0.9256, 0.9051], ["N", 0.2233, 0.6975, 0.7423], ["O", 0.9038, 0.1243, 0.782], ["O", 0.6501, 0.2173, 0.9093], ["Al", 0.8353, 0.0012, 0.944], ["Al", 0.1272, 0.1016, 0.7212], ["O", 0.238, 0.443, 0.7426], ["O", 0.8484, 0.1876, 0.6441], ["Al", 0.5678, 0.0676, 0.8845], ["Al", 0.6468, 0.694, 0.7678], ["O", 0.6282, 0.4745, 0.9165], ["O", 0.501, 0.0146, 0.9563], ["O", 0.3557, 0.0118, 0.7402], ["O", 0.9792, 0.1091, 0.8398], ["O", 0.5304, 0.1088, 0.8457], ["Al", 0.9953, 0.7611, 0.8014], ["Al", 0.5555, 0.494, 0.7213], ["O", 0.6435, 0.0986, 0.7884], ["O", 0.3529, 0.2103, 0.6466], ["O", 0.9434, 0.0562, 0.9108], ["O", 0.948, 0.5178, 0.7257], ["O", 0.4782, 0.669, 0.7651], ["O", 0.1449, 0.781, 0.8229], ["N", 0.3888, 0.7691, 0.856], ["Al", 0.7209, 0.3973, 0.9015], ["O", 0.0174, 0.4864, 0.6422], ["O", 0.1382, 0.5169, 0.916], ["O", 0.5286, 0.9263, 0.7496], ["N", 0.9899, 0.9344, 0.7126], ["O", 0.1329, 0.3055, 0.6442], ["Al", 0.2875, 0.6964, 0.8896], ["O", 0.3842, 0.8839, 0.7942], ["N", 0.7854, 0.742, 0.6776], ["O", 0.6983, 0.9368, 0.8262], ["O", 0.1833, 0.8836, 0.963], ["Al", 0.297, 0.7548, 0.8215], ["Al", 0.4581, 0.041, 0.7731], ["O", 0.4642, 0.5459, 0.6964], ["N", 0.8374, 0.2821, 0.8221], ["O", 0.0585, 0.0228, 0.6464], ["O", 0.1289, 0.7855, 0.7011], ["O", 0.0086, 0.3749, 0.7649], ["O", 0.1953, 0.0243, 0.9196], ["N", 0.8246, 0.1553, 0.9554], ["Al", 0.0883, 0.0325, 0.8392], ["O", 0.0851, 0.7688, 0.6443], ["N", 0.6774, 0.8227, 0.9524], ["O", 0.7942, 0.6306, 0.9626], ["O", 0.6401, 0.2893, 0.6445], ["Al", 0.5304, 0.3435, 0.6618], ["Al", 0.6668, 0.0913, 0.8268], ["Al", 0.9906, 0.4791, 0.8909], ["Al", 0.5298, 0.3597, 0.9471], ["O", 0.9251, 0.797, 0.9235], ["O", 0.9922, 0.3197, 0.8824], ["Al", 0.001, 0.3418, 0.6636], ["Zr", 0.1512, 0.6426, 0.6688], ["Al", 0.9007, 0.2093, 0.853], ["O", 0.1708, 0.3693, 0.9598], ["O", 0.9846, 0.9996, 0.9629], ["N", 0.5563, 0.4979, 0.6436], ["N", 0.4672, 0.4049, 0.7545], ["Al", 0.1841, 0.6454, 0.9442], ["O", 0.988, 0.921, 0.8099], ["O", 0.2672, 0.3567, 0.9123], ["O", 0.2853, 0.6205, 0.7971], ["O", 0.6171, 0.1298, 0.6962], ["O", 0.6955, 0.666, 0.7332], ["N", 0.4333, 0.1915, 0.7908], ["O", 0.4198, 0.6515, 0.9085], ["Al", 0.3354, 0.986, 0.9349], ["O", 0.2796, 0.1282, 0.8488], ["O", 0.5954, 0.7857, 0.6474], ["Al", 0.8233, 0.2716, 0.7797], ["Al", 0.6018, 0.6445, 0.6662], ["O", 0.6597, 0.5757, 0.7913], ["Al", 0.3766, 0.758, 0.7679], ["O", 0.77, 0.1812, 0.7426], ["Al", 0.8018, 0.4223, 0.8334], ["O", 0.4717, 0.4779, 0.9595], ["O", 0.7513, 0.8727, 0.7754], ["Al", 0.2413, 0.0262, 0.8831], ["N", 0.875, 0.624, 0.8301], ["Al", 0.9178, 0.8954, 0.8936], ["Al", 0.8499, 0.5088, 0.9541], ["O", 0.723, 0.9384, 0.7195], ["Al", 0.5872, 0.9775, 0.7134], ["O", 0.8849, 0.491, 0.9188], ["Al", 0.4755, 0.8425, 0.6578], ["O", 0.7328, 0.7847, 0.895], ["Zr", 0.9923, 0.8484, 0.6738], ["N", 0.3143, 0.7088, 0.6436], ["N", 0.1367, 0.4679, 0.6929], ["O", 0.1018, 0.6411, 0.874], ["Al", 0.698, 0.1803, 0.6614], ["O", 0.4296, 0.8567, 0.6945], ["Zr", 0.7547, 0.3302, 0.7191], ["Al", 0.0654, 0.9198, 0.944], ["N", 0.0549, 0.9027, 0.8686], ["Al", 0.0797, 0.2631, 0.772], ["Al", 0.5055, 0.7994, 0.9339], ["Al", 0.3227, 0.2507, 0.7714], ["Al", 0.3418, 0.5058, 0.9382], ["Al", 0.7347, 0.6985, 0.9311], ["O", 0.8499, 0.3225, 0.6841], ["O", 0.7332, 0.3699, 0.768], ["Zr", 0.5926, 0.8094, 0.8636], ["Al", 0.8569, 0.9776, 0.8062], ["N", 0.2213, 0.2426, 0.6971], ["O", 0.986, 0.7418, 0.7654], ["O", 0.6055, 0.6562, 0.8454], ["Al", 0.7977, 0.8294, 0.7134], ["Al", 0.7249, 0.0103, 0.7591], ["O", 0.6149, 0.3854, 0.8294], ["O", 0.2425, 0.3377, 0.7934], ["Al", 0.0494, 0.6934, 0.7374]]}, "structure_after_r2scan": {"lattice_angstrom": [[9.567, 5.524, 0.0], [-9.567, 5.524, 0.0], [0.0, 0.0, 46.362]], "sites_fractional": [["Ga", 0.9995, 0.4962, 0.6036], ["Ga", 0.1559, 0.8199, 0.6075], ["Ga", 0.0037, 0.0005, 0.6066], ["Ga", 0.1633, 0.3321, 0.6045], ["Ga", 0.328, 0.667, 0.6059], ["Ga", 0.3364, 0.1678, 0.606], ["Ga", 0.5012, 0.4943, 0.6061], ["Ga", 0.6561, 0.8261, 0.6073], ["Ga", 0.5042, 0.0, 0.6049], ["Ga", 0.6626, 0.3275, 0.6046], ["Ga", 0.8257, 0.6619, 0.6014], ["Ga", 0.8348, 0.1646, 0.6043], ["N", 0.1615, 0.6631, 0.59], ["N", 0.3285, 0.9936, 0.5946], ["N", 0.1681, 0.1654, 0.5916], ["N", 0.3334, 0.4996, 0.5928], ["N", 0.4979, 0.8314, 0.5908], ["N", 0.4988, 0.3275, 0.5899], ["N", 0.6638, 0.6681, 0.5907], ["N", 0.8308, 0.9925, 0.5938], ["N", 0.6685, 0.1652, 0.5902], ["N", 0.8302, 0.4967, 0.5921], ["N", 0.9954, 0.8311, 0.5918], ["N", 0.9986, 0.3302, 0.5897], ["Ga", 0.1668, 0.6669, 0.5489], ["Ga", 0.3326, 0.999, 0.5506], ["Ga", 0.1673, 0.1668, 0.5495], ["Ga", 0.3335, 0.5004, 0.5501], ["Ga", 0.4998, 0.8329, 0.5493], ["Ga", 0.4996, 0.3325, 0.5488], ["Ga", 0.6654, 0.6675, 0.5488], ["Ga", 0.8326, 0.9981, 0.5503], ["Ga", 0.6669, 0.1664, 0.5488], ["Ga", 0.8329, 0.4988, 0.5489], ["Ga", 0.0005, 0.8341, 0.5493], ["Ga", 0.0001, 0.3328, 0.5485], ["N", 0.0, 0.5, 0.5354], ["N", 0.1667, 0.8333, 0.5354], ["N", 0.0, 0.0, 0.5354], ["N", 0.1667, 0.3333, 0.5354], ["N", 0.3333, 0.6667, 0.5354], ["N", 0.3333, 0.1667, 0.5354], ["N", 0.5, 0.5, 0.5354], ["N", 0.6667, 0.8333, 0.5354], ["N", 0.5, 0.0, 0.5354], ["N", 0.6667, 0.3333, 0.5354], ["N", 0.8333, 0.6667, 0.5354], ["N", 0.8333, 0.1667, 0.5354], ["Ga", 0.0, 0.5, 0.4931], ["Ga", 0.1667, 0.8333, 0.4931], ["Ga", 0.0, 0.0, 0.4931], ["Ga", 0.1667, 0.3333, 0.4931], ["Ga", 0.3333, 0.6667, 0.4931], ["Ga", 0.3333, 0.1667, 0.4931], ["Ga", 0.5, 0.5, 0.4931], ["Ga", 0.6667, 0.8333, 0.4931], ["Ga", 0.5, 0.0, 0.4931], ["Ga", 0.6667, 0.3333, 0.4931], ["Ga", 0.8333, 0.6667, 0.4931], ["Ga", 0.8333, 0.1667, 0.4931], ["N", 0.1667, 0.6667, 0.4793], ["N", 0.3333, 1.0, 0.4793], ["N", 0.1667, 0.1667, 0.4793], ["N", 0.3333, 0.5, 0.4793], ["N", 0.5, 0.8333, 0.4793], ["N", 0.5, 0.3333, 0.4793], ["N", 0.6667, 0.6667, 0.4793], ["N", 0.8333, 1.0, 0.4793], ["N", 0.6667, 0.1667, 0.4793], ["N", 0.8333, 0.5, 0.4793], ["N", 0.0, 0.8333, 0.4793], ["N", 1.0, 0.3333, 0.4793], ["Ga", 0.1667, 0.6667, 0.4371], ["Ga", 0.3333, 1.0, 0.4371], ["Ga", 0.1667, 0.1667, 0.4371], ["Ga", 0.3333, 0.5, 0.4371], ["Ga", 0.5, 0.8333, 0.4371], ["Ga", 0.5, 0.3333, 0.4371], ["Ga", 0.6667, 0.6667, 0.4371], ["Ga", 0.8333, 1.0, 0.4371], ["Ga", 0.6667, 0.1667, 0.4371], ["Ga", 0.8333, 0.5, 0.4371], ["Ga", 0.0, 0.8333, 0.4371], ["Ga", 1.0, 0.3333, 0.4371], ["N", 0.0, 0.5, 0.4233], ["N", 0.1667, 0.8333, 0.4233], ["N", 0.0, 0.0, 0.4233], ["N", 0.1667, 0.3333, 0.4233], ["N", 0.3333, 0.6667, 0.4233], ["N", 0.3333, 0.1667, 0.4233], ["N", 0.5, 0.5, 0.4233], ["N", 0.6667, 0.8333, 0.4233], ["N", 0.5, 0.0, 0.4233], ["N", 0.6667, 0.3333, 0.4233], ["N", 0.8333, 0.6667, 0.4233], ["N", 0.8333, 0.1667, 0.4233], ["Ga", 0.0, 0.5, 0.3811], ["Ga", 0.1667, 0.8333, 0.3811], ["Ga", 0.0, 0.0, 0.3811], ["Ga", 0.1667, 0.3333, 0.3811], ["Ga", 0.3333, 0.6667, 0.3811], ["Ga", 0.3333, 0.1667, 0.3811], ["Ga", 0.5, 0.5, 0.3811], ["Ga", 0.6667, 0.8333, 0.3811], ["Ga", 0.5, 0.0, 0.3811], ["Ga", 0.6667, 0.3333, 0.3811], ["Ga", 0.8333, 0.6667, 0.3811], ["Ga", 0.8333, 0.1667, 0.3811], ["N", 0.1667, 0.6667, 0.3673], ["N", 0.3333, 1.0, 0.3673], ["N", 0.1667, 0.1667, 0.3673], ["N", 0.3333, 0.5, 0.3673], ["N", 0.5, 0.8333, 0.3673], ["N", 0.5, 0.3333, 0.3673], ["N", 0.6667, 0.6667, 0.3673], ["N", 0.8333, 1.0, 0.3673], ["N", 0.6667, 0.1667, 0.3673], ["N", 0.8333, 0.5, 0.3673], ["N", 0.0, 0.8333, 0.3673], ["N", 1.0, 0.3333, 0.3673], ["H", 0.3333, 1.0, 0.3453], ["H", 0.1667, 0.1667, 0.3453], ["H", 0.3333, 0.5, 0.3453], ["H", 0.5, 0.8333, 0.3453], ["H", 0.6667, 0.6667, 0.3453], ["H", 0.6667, 0.1667, 0.3453], ["H", 0.8333, 0.5, 0.3453], ["H", 0.0, 0.8333, 0.3453], ["H", 1.0, 0.3333, 0.3453], ["Ga", 0.0108, 0.5096, 0.0043], ["Ga", 0.1701, 0.8396, 0.0021], ["Ga", 0.0, 0.0043, 0.0027], ["Ga", 0.1676, 0.3381, 0.9986], ["Ga", 0.3416, 0.6698, 0.9993], ["Ga", 0.3416, 0.1711, 0.9969], ["Ga", 0.496, 0.5009, 0.0004], ["Ga", 0.6677, 0.8315, 0.9954], ["Ga", 0.4991, 0.0008, 0.9987], ["Ga", 0.6684, 0.3328, 0.0023], ["Ga", 0.8277, 0.6667, 0.0022], ["Ga", 0.8337, 0.1676, 0.997], ["N", 0.1783, 0.677, 0.0152], ["N", 0.3382, 0.0065, 0.0139], ["N", 0.1732, 0.1717, 0.0121], ["N", 0.3321, 0.5002, 0.0145], ["N", 0.507, 0.8387, 0.0124], ["N", 0.5017, 0.3372, 0.014], ["N", 0.6621, 0.668, 0.0137], ["N", 0.8304, 0.9999, 0.0133], ["N", 0.6669, 0.1642, 0.0138], ["N", 0.8375, 0.5037, 0.0151], ["N", 0.9984, 0.8336, 0.0141], ["N", 0.9998, 0.3343, 0.0133], ["Ga", 0.1696, 0.6689, 0.0568], ["Ga", 0.3354, 0.0022, 0.0558], ["Ga", 0.1692, 0.1686, 0.0551], ["Ga", 0.3329, 0.4999, 0.056], ["Ga", 0.5018, 0.8346, 0.0549], ["Ga", 0.4994, 0.3337, 0.0558], ["Ga", 0.6651, 0.6675, 0.0558], ["Ga", 0.8311, 0.9994, 0.0553], ["Ga", 0.6668, 0.1652, 0.0556], ["Ga", 0.8333, 0.5002, 0.0568], ["Ga", 0.9997, 0.8332, 0.0564], ["Ga", 0.9994, 0.3317, 0.0557], ["N", 0.0, 0.5, 0.0698], ["N", 0.1667, 0.8333, 0.0698], ["N", 0.0, 0.0, 0.0698], ["N", 0.1667, 0.3333, 0.0698], ["N", 0.3333, 0.6667, 0.0698], ["N", 0.3333, 0.1667, 0.0698], ["N", 0.5, 0.5, 0.0698], ["N", 0.6667, 0.8333, 0.0698], ["N", 0.5, 0.0, 0.0698], ["N", 0.6667, 0.3333, 0.0698], ["N", 0.8333, 0.6667, 0.0698], ["N", 0.8333, 0.1667, 0.0698], ["Ga", 0.0, 0.5, 0.112], ["Ga", 0.1667, 0.8333, 0.112], ["Ga", 0.0, 0.0, 0.112], ["Ga", 0.1667, 0.3333, 0.112], ["Ga", 0.3333, 0.6667, 0.112], ["Ga", 0.3333, 0.1667, 0.112], ["Ga", 0.5, 0.5, 0.112], ["Ga", 0.6667, 0.8333, 0.112], ["Ga", 0.5, 0.0, 0.112], ["Ga", 0.6667, 0.3333, 0.112], ["Ga", 0.8333, 0.6667, 0.112], ["Ga", 0.8333, 0.1667, 0.112], ["N", 0.1667, 0.6667, 0.1258], ["N", 0.3333, 1.0, 0.1258], ["N", 0.1667, 0.1667, 0.1258], ["N", 0.3333, 0.5, 0.1258], ["N", 0.5, 0.8333, 0.1258], ["N", 0.5, 0.3333, 0.1258], ["N", 0.6667, 0.6667, 0.1258], ["N", 0.8333, 1.0, 0.1258], ["N", 0.6667, 0.1667, 0.1258], ["N", 0.8333, 0.5, 0.1258], ["N", 0.0, 0.8333, 0.1258], ["N", 1.0, 0.3333, 0.1258], ["Ga", 0.1667, 0.6667, 0.1681], ["Ga", 0.3333, 1.0, 0.1681], ["Ga", 0.1667, 0.1667, 0.1681], ["Ga", 0.3333, 0.5, 0.1681], ["Ga", 0.5, 0.8333, 0.1681], ["Ga", 0.5, 0.3333, 0.1681], ["Ga", 0.6667, 0.6667, 0.1681], ["Ga", 0.8333, 1.0, 0.1681], ["Ga", 0.6667, 0.1667, 0.1681], ["Ga", 0.8333, 0.5, 0.1681], ["Ga", 0.0, 0.8333, 0.1681], ["Ga", 1.0, 0.3333, 0.1681], ["N", 0.0, 0.5, 0.1819], ["N", 0.1667, 0.8333, 0.1819], ["N", 0.0, 0.0, 0.1819], ["N", 0.1667, 0.3333, 0.1819], ["N", 0.3333, 0.6667, 0.1819], ["N", 0.3333, 0.1667, 0.1819], ["N", 0.5, 0.5, 0.1819], ["N", 0.6667, 0.8333, 0.1819], ["N", 0.5, 0.0, 0.1819], ["N", 0.6667, 0.3333, 0.1819], ["N", 0.8333, 0.6667, 0.1819], ["N", 0.8333, 0.1667, 0.1819], ["Ga", 0.0, 0.5, 0.2241], ["Ga", 0.1667, 0.8333, 0.2241], ["Ga", 0.0, 0.0, 0.2241], ["Ga", 0.1667, 0.3333, 0.2241], ["Ga", 0.3333, 0.6667, 0.2241], ["Ga", 0.3333, 0.1667, 0.2241], ["Ga", 0.5, 0.5, 0.2241], ["Ga", 0.6667, 0.8333, 0.2241], ["Ga", 0.5, 0.0, 0.2241], ["Ga", 0.6667, 0.3333, 0.2241], ["Ga", 0.8333, 0.6667, 0.2241], ["Ga", 0.8333, 0.1667, 0.2241], ["N", 0.1667, 0.6667, 0.2379], ["N", 0.3333, 1.0, 0.2379], ["N", 0.1667, 0.1667, 0.2379], ["N", 0.3333, 0.5, 0.2379], ["N", 0.5, 0.8333, 0.2379], ["N", 0.5, 0.3333, 0.2379], ["N", 0.6667, 0.6667, 0.2379], ["N", 0.8333, 1.0, 0.2379], ["N", 0.6667, 0.1667, 0.2379], ["N", 0.8333, 0.5, 0.2379], ["N", 0.0, 0.8333, 0.2379], ["N", 1.0, 0.3333, 0.2379], ["H", 0.3333, 1.0, 0.2599], ["H", 0.1667, 0.1667, 0.2599], ["H", 0.3333, 0.5, 0.2599], ["H", 0.5, 0.8333, 0.2599], ["H", 0.6667, 0.6667, 0.2599], ["H", 0.6667, 0.1667, 0.2599], ["H", 0.8333, 0.5, 0.2599], ["H", 0.0, 0.8333, 0.2599], ["H", 1.0, 0.3333, 0.2599], ["N", 0.3491, 0.6641, 0.9591], ["Zr", 0.0796, 0.2771, 0.9194], ["Al", 0.0967, 0.4825, 0.7328], ["Al", 0.2692, 0.4169, 0.7047], ["O", 0.7265, 0.1003, 0.8664], ["Al", 0.3016, 0.8508, 0.7205], ["Al", 0.5775, 0.3658, 0.7766], ["O", 0.8204, 0.4145, 0.8711], ["O", 0.1377, 0.1398, 0.757], ["Al", 0.298, 0.4938, 0.7789], ["Al", 0.6682, 0.5552, 0.829], ["Al", 0.0186, 0.7196, 0.8546], ["O", 0.3906, 0.0305, 0.8962], ["Al", 0.1874, 0.1883, 0.6596], ["N", 0.6822, 0.3373, 0.9618], ["Al", 0.665, 0.1702, 0.946], ["Al", 0.4456, 0.1896, 0.8312], ["O", 0.5587, 0.0079, 0.6434], ["O", 0.0242, 0.5665, 0.9656], ["O", 0.3887, 0.1882, 0.9575], ["O", 0.2606, 0.7881, 0.9205], ["O", 0.6076, 0.3832, 0.6979], ["O", 0.5623, 0.9189, 0.9047], ["N", 0.2168, 0.686, 0.742], ["O", 0.8829, 0.0998, 0.7821], ["O", 0.6406, 0.2116, 0.9098], ["Al", 0.8322, 0.9988, 0.9439], ["Al", 0.1182, 0.09, 0.7211], ["O", 0.2302, 0.4356, 0.7426], ["O", 0.8468, 0.184, 0.6436], ["Al", 0.5633, 0.0618, 0.8848], ["Al", 0.6253, 0.6675, 0.7695], ["O", 0.6307, 0.4735, 0.9169], ["O", 0.4955, 0.0124, 0.9565], ["O", 0.3584, 0.0025, 0.741], ["O", 0.9696, 0.0992, 0.8393], ["O", 0.517, 0.0908, 0.8458], ["Al", 0.9804, 0.7471, 0.8016], ["Al", 0.5498, 0.4813, 0.7201], ["O", 0.6316, 0.0815, 0.7898], ["O", 0.3517, 0.2101, 0.6462], ["O", 0.9388, 0.0514, 0.9106], ["O", 0.9429, 0.5096, 0.7252], ["O", 0.4571, 0.6441, 0.7698], ["O", 0.1299, 0.7721, 0.8235], ["N", 0.372, 0.7495, 0.8562], ["Al", 0.7184, 0.3912, 0.9014], ["O", 0.0142, 0.4809, 0.6426], ["O", 0.1419, 0.517, 0.9151], ["O", 0.5172, 0.9008, 0.7511], ["N", 0.9821, 0.9217, 0.7132], ["O", 0.1305, 0.2997, 0.6439], ["Al", 0.2735, 0.686, 0.89], ["O", 0.3705, 0.8701, 0.7952], ["N", 0.7797, 0.7329, 0.6785], ["O", 0.6859, 0.9236, 0.8295], ["O", 0.1808, 0.8835, 0.963], ["Al", 0.2783, 0.7426, 0.8224], ["Al", 0.4494, 0.0299, 0.7751], ["O", 0.4582, 0.5328, 0.6951], ["N", 0.8306, 0.2731, 0.8212], ["O", 0.055, 0.0158, 0.6464], ["O", 0.1288, 0.7802, 0.701], ["O", 0.9887, 0.3452, 0.762], ["O", 0.1912, 0.0206, 0.9193], ["N", 0.8176, 0.1499, 0.9557], ["Al", 0.0783, 0.0215, 0.8392], ["O", 0.0759, 0.7589, 0.644], ["N", 0.6761, 0.819, 0.9523], ["O", 0.7924, 0.6259, 0.9628], ["O", 0.6401, 0.2836, 0.6438], ["Al", 0.5322, 0.3399, 0.661], ["Al", 0.659, 0.0811, 0.8285], ["Al", 0.987, 0.4715, 0.891], ["Al", 0.5288, 0.3576, 0.9472], ["O", 0.9212, 0.7946, 0.924], ["O", 0.9973, 0.3177, 0.8816], ["Al", 0.9993, 0.3352, 0.6638], ["Zr", 0.1484, 0.6371, 0.6695], ["Al", 0.898, 0.2063, 0.8528], ["O", 0.1701, 0.3667, 0.9592], ["O", 0.983, 0.9995, 0.9628], ["N", 0.5668, 0.497, 0.6423], ["N", 0.4574, 0.3752, 0.7505], ["Al", 0.1823, 0.6411, 0.9443], ["O", 0.9745, 0.9072, 0.8105], ["O", 0.2699, 0.3542, 0.9117], ["O", 0.2521, 0.6048, 0.7978], ["O", 0.6087, 0.1262, 0.6953], ["O", 0.6802, 0.6522, 0.7344], ["N", 0.4267, 0.1842, 0.7916], ["O", 0.4222, 0.6471, 0.9083], ["Al", 0.3301, 0.9788, 0.9344], ["O", 0.2694, 0.117, 0.8489], ["O", 0.5913, 0.7785, 0.6471], ["Al", 0.8063, 0.2492, 0.7796], ["Al", 0.5985, 0.6373, 0.6659], ["O", 0.6373, 0.5424, 0.7915], ["Al", 0.3656, 0.7461, 0.7688], ["O", 0.7362, 0.1476, 0.7416], ["Al", 0.7934, 0.4099, 0.8343], ["O", 0.4727, 0.4779, 0.9594], ["O", 0.7302, 0.8452, 0.7788], ["Al", 0.2339, 0.016, 0.8829], ["N", 0.8599, 0.6102, 0.8302], ["Al", 0.9096, 0.8887, 0.8937], ["Al", 0.8476, 0.5042, 0.9541], ["O", 0.717, 0.9253, 0.7215], ["Al", 0.5928, 0.987, 0.7167], ["O", 0.8819, 0.4793, 0.9193], ["Al", 0.476, 0.84, 0.6594], ["O", 0.7259, 0.7725, 0.8949], ["Zr", 0.9856, 0.8397, 0.6744], ["N", 0.313, 0.7099, 0.6442], ["N", 0.1344, 0.4612, 0.6923], ["O", 0.091, 0.6356, 0.8745], ["Al", 0.6965, 0.1744, 0.6614], ["O", 0.4356, 0.8579, 0.696], ["Zr", 0.7463, 0.3189, 0.719], ["Al", 0.0626, 0.9189, 0.9439], ["N", 0.0449, 0.8939, 0.8689], ["Al", 0.0589, 0.2361, 0.7724], ["Al", 0.5052, 0.7947, 0.9336], ["Al", 0.3132, 0.2404, 0.7712], ["Al", 0.3423, 0.5033, 0.9379], ["Al", 0.7311, 0.6919, 0.9313], ["O", 0.8486, 0.3085, 0.6851], ["O", 0.7229, 0.3503, 0.7661], ["Zr", 0.5696, 0.7794, 0.8648], ["Al", 0.8399, 0.9584, 0.8085], ["N", 0.2101, 0.2309, 0.6971], ["O", 0.9774, 0.7278, 0.7656], ["O", 0.5846, 0.6326, 0.8448], ["Al", 0.7889, 0.8158, 0.7146], ["Al", 0.7082, 0.982, 0.7611], ["O", 0.6049, 0.368, 0.8348], ["O", 0.2254, 0.3226, 0.793], ["Al", 0.0456, 0.6849, 0.7375]]}, "definitions": "The barrier for holes is the channel's valence edge less the insulator's, and that for electrons is the insulator's conduction edge less the channel's. By our own rule, the glass's valence edge passes over one filled level for every 20 anions, which in oxides usually puts it 0.2 to 0.7 eV under the highest, and with nitrogen can put it further. Its conduction edge passes over up to as many empty levels that are spread over fewer than ten atoms.", "run_times": ["r²SCAN and HSE06 on the channel's crystal (4 atoms): 11 s on 16 vCPUs (Intel Xeon).", "melt, quench and vibrations of the glass with PET-MAD, 6 runs (123 atoms): 1,452 to 2,868 s each on 4 vCPUs (AMD EPYC, Intel Xeon).", "r²SCAN relaxation of the glass in the DFT code, 6 runs (123 atoms): 143 to 448 s each on 16 vCPUs (AMD EPYC, Intel Xeon).", "levels of the glass in the DFT code, once with HSE06 and twice with dielectric-dependent PBE0, 6 runs (123 atoms): 158 to 233 s each on 16 vCPUs (AMD EPYC, Intel Xeon).", "melt and quench of the insulator on the channel with PET-MAD, 10 runs (306 atoms): 778 to 1,897 s each on 16 vCPUs (AMD EPYC, Intel Xeon).", "r²SCAN relaxation of the stack in the DFT code, 10 runs (396 atoms): 290 to 830 s each on 16 vCPUs (AMD EPYC)."]}